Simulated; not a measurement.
{"formula": "Sr3Ce2ZrAs6", "space_group": "C2/m", "property": "spin–orbit splittings at the band edges", "method": {"name": "r²SCAN with spin–orbit coupling", "program": "dft", "known_error": "In our tests on 11 semiconductors with no atom heavier than tellurium, r²SCAN's split-off energies were typically 5% under the measured ones (in Carrier and Wei, arXiv:cond-mat/0403409), while its gaps are usually too narrow, and its spin splittings have had only one test against measurement (Sakano et al., arXiv:1205.3005)."}, "notes": ["The bands, and so the gap, were made self-consistent with spin–orbit coupling, with no atom moved.", "The crystal has an inversion, which with time reversal keeps every level twofold, so no band's spins are split.", "Coordinates of k are in the reciprocal axes of the conventional cell.", "The remaining notes are on the crystal's structure and ground state.", "r²SCAN leaves the 4f electron of trivalent Ce at the Fermi level, which can make an insulator a metal. A partly filled 4f shell has several states in r²SCAN, and a calculation can end in one that is up to 0.1 eV per atom above the lowest."], "caution": "The crystal's structure or ground state is in some doubt; see the notes after the results.", "values": {"r²SCAN_gap_without_the_coupling_eV": 0.59, "r²SCAN_gap_with_the_coupling_eV": 0.53, "valence_top_at": "Γ", "conduction_bottom_at": "near k = (0.67, 0, −0.33)", "valence_spin_splitting_meV": 0, "valence_spin_splitting_coefficient_α_eV_Å": 0, "conduction_spin_splitting_meV": 0, "conduction_spin_splitting_coefficient_α_eV_Å": 0}, "structure": {"cell": {"a": 7.296, "b": 12.639, "c": 7.468, "beta": 109.04}, "sites": [["Sr", "2a", 0, 0, 0], ["Sr", "4g", 0, 0.3316, 0], ["Ce", "4h", 0, 0.1664, 0.5], ["Zr", "2d", 0, 0.5, 0.5], ["As", "4i", 0.2513, 0, 0.718], ["As", "8j", 0.2333, 0.3391, 0.7175]], "relaxed_in": "r²SCAN+rVV10", "starting_structure": "a calculated one from the Alexandria database"}, "ground_state": {"method": "r²SCAN+rVV10", "program": "dft", "energy_above_hull_meV_per_atom": 5, "magnetic_order": "none"}, "notes_on_the_results": {"notes": ["Without the coupling, the valence edge at Γ has three levels within 147 meV. With it, the second pair of levels there lies 33 meV lower than the first, and the third 179 meV lower. The closest fit to one threefold level has a split-off energy of 67 meV. That doesn't count as a value, since unrelated levels can fit an energy so far under their spread by chance.", "Without the coupling, the conduction edge isn't a threefold level that lies clear of the other bands, so it gets no split-off energy.", "The remaining notes are on the crystal's structure and ground state.", "At its size, the gap in r²SCAN+rVV10 is typically 20 to 40% too narrow, by our tests, and can be under half the real one.", "Its Ce comes out tetravalent, with no moment, which is doubtful in a compound without N, O, F or Cl: in our tests Ce was trivalent in all 30 such compounds that had a gap and a measured structure, though most of their formulas ask for that. So the real crystal, if it exists, may have moments on Ce, and then a narrower gap or none, whatever the method's usual error."]}, "run_times": {"this_property": ["r²SCAN single point, 2 runs (12 atoms): 10 s (30 k-points) and 23 s (5×5×5 k-mesh) on 4 vCPUs (AMD EPYC).", "r²SCAN single point with band energies (12 atoms, 80 k-points, bands at 130 k-points): 23 s on 16 vCPUs (Intel Xeon).", "r²SCAN single point with band energies, 2 runs (12 atoms, 80 k-points): 22 s (bands at 15 k-points) and 32 s (bands at 25 k-points) on 4 vCPUs.", "r²SCAN+SOC single point with band energies (12 atoms, 60 k-points, with a search for the band edges over many further k-points): 14 s on 16 vCPUs (AMD EPYC).", "Together these used 16 vCPU-minutes."]}}